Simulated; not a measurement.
{"formula": "Ba2Bi2O5", "space_group": "P2_1/c", "property": "point defect", "of": {"defect": "Ba on Bi's site"}, "method": {"name": "HSE06 supercell at one k-point, with the atoms relaxed from where r²SCAN left them after a search in PBEsol, and corrected for its size, with r²SCAN's changes of energy in a larger supercell of 108 atoms", "program": "VASP 6.6.1, with our DFT code for the band gap and the permittivities, and pydefect 0.10.1 for the correction", "known_error": "This sort of defect wasn't checked systematically, but donors' levels deeper than 0.1 eV were 0.3 eV from measured ones on average, and anion vacancies' 0.5 eV; those tests had no larger supercell and no relaxation in the hybrid."}, "notes": ["Charges from +1 to −1 were calculated, in a supercell of 54 atoms whose images lie 9.7 Å apart. There, at one mean-value k-point, away from Γ, VASP relaxed 13 defect structures with PBEsol, and then, with r²SCAN, the best at each charge that the defect held. A relaxation stops, often at its first step in the second functional, once it is predicted to gain under 4 meV more in the first or 8 meV in the second, and that gain is counted. One that runs out of steps may have up to 50 meV left. The size correction (after Kumagai and Oba) uses a static permittivity of 16 to 69 by axis.", "This Ba has no valence electron left to give once the defect's charge is −1, so at +1 the further holes are on the host's atoms, some of which may have formed a new bond. Only the nearest neighbours are listed, so longer bonds may be left out.", "In such a compound of Bi, HSE06's gap may be too wide as well as too narrow, and the levels' depths err with it.", "The remaining notes are on the crystal's structure and ground state.", "With spin–orbit coupling a gap in r²SCAN is usually too narrow, so it needn't be nearer the real one than the gap without."], "caution": "The crystal's structure or ground state is in some doubt; see the notes after the results.", "values": {"host_band_gap_eV": 3.01, "stable_charges": [1, -1], "transition_levels": [{"charges": "+1/-1", "above_valence_band_eV": 0.73, "below_conduction_band_eV": 2.28}]}, "structure": {"cell": {"a": 7.415, "b": 7.543, "c": 6.167, "beta": 100.4}, "sites": [["Ba", "4e", 0.3664, 0.0759, 0.2243], ["Bi", "4e", 0.1293, 0.6199, 0.2298], ["O", "2a", 0, 0, 0], ["O", "4e", 0.3089, 0.7313, 0.961], ["O", "4e", 0.3138, 0.0874, 0.7567]], "relaxed_in": "r²SCAN", "starting_structure": "a calculated one from the Materials Project"}, "ground_state": {"method": "r²SCAN", "program": "our DFT code", "energy_above_hull_meV_per_atom": 0, "magnetic_order": "none"}, "notes_on_the_results": {"notes": ["VASP then relaxed the perfect cell and three of the defect's structures in HSE06, on the same lattice. The perfect cell's atoms moved by up to 0.03 Å, which gained 0.07 eV, and the defect's structures were given the same moves beforehand. The valence-band top is the perfect cell's highest level, moved by r²SCAN's step from its k-point to the true top. The gap of 3.01 eV is HSE06's by our DFT code on r²SCAN's structure, plus the 0.07 eV by which relaxing widened it at the cell's k-point. These values leave out spin–orbit coupling, which narrows the ground state's gap by 0.12 eV.", "With r²SCAN, VASP also relaxed the states that are stable or nearly so in a larger supercell, of 108 atoms whose images lie 12.9 Å apart, and corrected them likewise. That changed their energies by −0.08 eV at +1, +0.11 eV at 0 and +0.08 eV at −1. HSE06 wasn't run in that cell, and its energies at those charges are given the same changes.", "As the Fermi level rises through the gap, the defect's charge goes from +1 to −1. (+1/−1) lies 0.73 eV above the valence-band top and 2.28 eV below the conduction-band bottom. It takes more than one electron at once (negative U), and there the charge 0 lies 0.50 eV higher.", "Counting from the valence-band top, the study from r²SCAN's energies, in HSE06's gap of 2.94 eV on r²SCAN's structure, has (+1/−1) at 0.68 eV.", "At a charge of −1, it has 5 O at 2.52 to 2.82 Å, where Bi had 4 O at 2.06 to 2.45 Å, and lies 0.4 Å off the site. At a charge of +1, it has 5 O at 2.54 to 2.76 Å, where Bi had 4 O at 2.06 to 2.45 Å, and lies 0.7 Å off the site, and one O atom has moved 1.2 Å off its site.", "The defect's own relaxation in HSE06 gained 0.04 eV at +1, 0.03 eV at 0 and 0.03 eV at −1.", "The remaining notes are on the crystal's structure and ground state.", "Learned potentials relaxed some other structures of this formula and put them higher, and DFT didn't calculate them, so one may still be lower.", "Without spin–orbit coupling, a wide gap in r²SCAN of an oxide of Bi is typically within about 10% of the measured edge of absorption."]}, "run_times": {"this_property": ["Our DFT code, r²SCAN single point (18 atoms, 36 k-points): 12 s on 4 vCPUs (AMD EPYC).", "Our DFT code, HSE06 single point with band energies (18 atoms, 36 k-points, bands at 6 k-points): 2.6 min on 16 vCPUs (AMD EPYC).", "Our DFT code, r²SCAN single point with band energies (18 atoms, 60 k-points, bands at 4 k-points): 21 s on 4 vCPUs (AMD EPYC).", "Our DFT code, r²SCAN DFPT Γ-point phonons, permittivity and Born charges with their ground state (18 atoms, 48 k-points, further k-points of its own for the field's response): 74 s on 16 vCPUs (AMD EPYC).", "Our DFT code, r²SCAN DFPT Γ-point phonons with their ground state (18 atoms, 160 k-points): 1.9 min on 16 vCPUs (AMD EPYC).", "pydefect, finite-size charge corrections, 24 runs: 2 to 5 s each on 4 vCPUs (AMD EPYC), summing to 73 s.", "Its runs, timed or not, include those on the perfect crystal, and the semilocal search for the defect's structures."]}}